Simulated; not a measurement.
{"formula": "Ba3InS4Cl", "space_group": "I4/mcm", "property": "the gap and the moments in a hybrid functional", "method": {"name": "a hybrid functional, starting from the crystal as relaxed in r²SCAN+rVV10", "program": "dft", "settings": {"hybrid": "B3LYP"}, "run_in": "B3LYP", "as_run": ["The DFT code calculated the crystal as relaxed in r²SCAN+rVV10, with no atom moved, in B3LYP, which has 20% exact exchange at every range, with parameters fitted to molecules."], "in_general": "Bands and any moments are made self-consistent in the hybrid from the ground state's magnetic order, with atoms held and without spin–orbit coupling. The less a crystal screens, the more exact exchange it needs. In our tests against 125 nonmagnetic solids' measured gaps, HSE06 was mostly nearer where PBE0 gave under 5 eV, which averaged 0.5 too wide. PBE0 was nearer above. Beyond 6.5 eV both fell short. The DFT code gives the levels and the moments, and our own scripts find the band edges among them."}, "notes": ["The DFT code calculated the crystal as relaxed in r²SCAN+rVV10, with no atom moved, in B3LYP, which has 20% exact exchange at every range, with parameters fitted to molecules."], "values": {"band_gap_by_B3LYP_in_eV": 4.25}, "structure": {"cell": {"a": 8.335, "c": 14.435}, "sites": [["Ba", "4a", 0, 0, 0.25], ["Ba", "8h", 0.1533, 0.6533, 0], ["In", "4b", 0, 0.5, 0.25], ["S", "16l", 0.1597, 0.6597, 0.3574], ["Cl", "4c", 0, 0, 0]], "relaxed_in": "r²SCAN+rVV10", "starting_structure": "a measured one from the Crystallography Open Database"}, "notes_on_the_results": {"notes": ["Band gap (B3LYP): 4.25 eV, indirect, from Γ to the zone-boundary point k = (0, 0, 1). The least direct gap is 4.39 eV, at the zone-boundary point k = (0, 0, 1). r²SCAN+rVV10's own gap is 3.26 eV, and its least direct gap is 3.37 eV. Here k is in the reciprocal axes of the conventional cell."]}, "run_times": {"this_calculation": ["B3LYP single point with band energies (18 atoms, 16 k-points, bands at 4 k-points): 59 s on 16 vCPUs (Intel Xeon)."]}}